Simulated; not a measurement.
{"formula": "MoO3", "space_group": "Pna2_1", "property": "orbital make-up of the electronic states", "method": {"name": "r²SCAN, with Löwdin's projections of the states", "program": "our DFT code", "known_error": "In our tests on 61 crystals, our DFT code and VASP agreed within 0.05 eV on a centre and 1 point on a share nine times in ten, but another choice of orbitals often changes a share by 10 to 60% of itself, and typically moves a centre by 0.1 eV, or by 0.3 for an early metal's d and 0.7 for a metal's p."}, "notes": ["Our DFT code projects the states on free atoms' orbitals, made orthogonal by Löwdin's method, and our own script averages over energy, so counts and shares are approximate.", "A shell's centre is the mean energy of the middle 80% of its filled states, over all its element's atoms, and its marks are the means around their 10% and 90% points. Its count includes its share of the bonds, so a formally empty shell has one too.", "What a shell has below the lowest energy that is counted, as in the 2s bands of N, O and F, is left out, so its count can be short.", "Energies are from the valence-band top, and states are counted down to −12 eV. A shell may have gaps between its marks, so its centre is a mean and needn't be a level. Weight in a distant band can pull a mark far out, and the centre too.", "The shares of the highest filled and the lowest empty state are means over any states that are degenerate with them. Those within 0.3 eV can differ, since a flatter band nearby can outweigh that state.", "The rest of the states lies in shells that aren't named, such as most elements' outer s, or in no orbital, as between the atoms. Most metals' empty p shells aren't projected on, so their neighbours' counts and shares take in part of that weight.", "The remaining notes are on the crystal's structure and ground state.", "The gap in r²SCAN is typically 20 to 30% too narrow, by our tests."], "structure": {"cell": {"a": 5.587, "b": 5.423, "c": 7.163}, "sites": [["Mo", "4a", 0.0834, 0.006, 0], ["O", "4a", 0.0083, 0.9309, 0.2479], ["O", "4a", 0.1987, 0.2867, 0.4594], ["O", "4a", 0.2488, 0.271, 0.0362]], "relaxed_in": "r²SCAN", "starting_structure": "a calculated one from the Materials Project"}, "values": {"filled_shells": {"Mo 4d": {"electrons_per_atom": 3.3, "centre_eV": -4.11, "lower_mark_eV": -5.7, "upper_mark_eV": -2.4}, "O 2p": {"electrons_per_atom": 4.7, "centre_eV": -2.44, "lower_mark_eV": -5.1, "upper_mark_eV": -0.5}}, "shares_within_0.3_eV_of_the_valence_band_top_percent": {"O 2p": 98, "Mo 4d": 1, "the rest": 1}, "shares_within_0.3_eV_of_the_conduction_band_bottom_percent": {"Mo 4d": 73, "O 2p": 23, "the rest": 3}, "shares_of_the_highest_filled_state_percent": {"O 2p": 99, "the rest": 1}, "shares_of_the_lowest_empty_state_percent": {"Mo 4d": 77, "O 2p": 20, "the rest": 3}}, "ground_state": {"method": "r²SCAN", "program": "our DFT code", "energy_above_hull_meV_per_atom": 0, "magnetic_order": "none"}, "notes_on_the_results": {"notes": ["The remaining notes are on the crystal's structure and ground state.", "The crystal's relaxation began in space group Pc with 16 atoms in the primitive cell, and ended within 0.03 Å of the higher symmetry of space group Pna2_1."]}, "run_times": {"this_property": ["Our DFT code, r²SCAN single point with density of states (16 atoms, 100 k-points, 800-point k-mesh for the density of states): 32 s on 16 vCPUs (AMD EPYC)."]}}